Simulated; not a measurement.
{"formula": "HfZrO4", "space_group": "P2_1", "property": "a dopant's or impurity's charge states, levels and formation energy", "of": {"defect": "interstitial Fe"}, "series": ["Guests between the atoms in HfZrO4 (P2_1)", "Fe between the atoms in different crystals"], "results": {"r²SCAN": {"method": {"name": "r²SCAN supercell at one k-point, searched from several starting structures in PBEsol, with more supplied afterwards, corrected for its size, and set against HSE06's band edges", "program": "VASP 6.6.1 for the supercells and the alignment of the band edges, and our DFT code for the host's permittivities, gap in HSE06 and competing phases, with our own scripts for the search, the relaxations and the size correction", "known_error": "As it's run here, against 10 measured levels of interstitials (all in Si or Ge), this method was 0.08 eV off on average, or 7% of the gap (18% at worst), where guessing mid-gap is 27% off. Any that it didn't find in the gap (2) count as at its edge. That passed our mark. The tests of the method as it's run here weren't blind: the calculation, and our rules for which values count, were refined after results on those cases had been seen, though nothing was fitted to them. Formation energies were checked only for 8 interstitial 3d metals in Si, and were 0.43 eV (16%) from measured ones on average, and mostly too low.", "formation_energies": "They are VASP's, all shifted by under 0.01 eV, which is our DFT code's difference from it on single points at a charge of +2, each with its own elements. That is because VASP's PAW files here are lighter. At a charge of +5 the shifted energy still lies about 0.28 eV above our DFT code's."}, "values": {"host_band_gap_in_HSE06_eV": 5.71, "stable_charges": [5, 4, 3, 2, 1, 0, -1, -2], "transition_levels": [{"charges": "+5/+4", "above_valence_band_eV": 0.7, "below_conduction_band_eV": 5.0}, {"charges": "+4/+3", "above_valence_band_eV": 1.21, "below_conduction_band_eV": 4.5}, {"charges": "+3/+2", "above_valence_band_eV": 2.2, "below_conduction_band_eV": 3.51}, {"charges": "+2/+1", "above_valence_band_eV": 3.08, "below_conduction_band_eV": 2.63}, {"charges": "+1/0", "above_valence_band_eV": 4.17, "below_conduction_band_eV": 1.54}, {"charges": "0/-1", "above_valence_band_eV": 4.28, "below_conduction_band_eV": 1.42}, {"charges": "-1/-2", "above_valence_band_eV": 5.04, "below_conduction_band_eV": 0.66}], "formation_energy_with_fermi_level_at_valence_band_top_eV": {"+5": -6.77, "+4": -6.07, "+3": -4.86, "+2": -2.66, "+1": 0.42, "0": 4.59, "-1": 8.87, "-2": 13.91}, "formation_energy_with_fermi_level_in_mid_gap_eV": 3.05, "growth_for_these_energies": {"favours_the_defect": "most", "chemical_potentials_from_elements_at_0_K_eV": {"Fe": 0.0}, "in_equilibrium_with": ["elemental Fe"]}, "unpaired_electrons": {"+5": 3, "+4": 2, "+3": 1, "+2": null, "+1": 3, "0": null, "-1": 1, "-2": 0}, "capture_of_a_carrier": {"charge_before": 3, "captures": "electron", "zero_phonon_line_eV": 3.5, "relaxation_energy_eV": 0.84, "mean_phonon_energy_meV": 70, "huang_rhys_factor": 12.1, "classical_barrier_to_nonradiative_capture_eV": 2.09, "emission_peak_if_radiative_eV": 2.66, "emission_width_at_300_K_eV": 0.61}}, "bader_charges": {"method": "Bader's partition of r²SCAN's density in our DFT code, on VASP's structures and spins, in units of e. They are usually much smaller than formal charges.", "by_the_cell's_charge": {"+5": {"guest": 1.89, "nearest_neighbours": [{"element": "O", "count": 6, "mean_charge": -1.17, "in_the_perfect_crystal": -1.36}]}, "+4": {"guest": 1.7, "nearest_neighbours": [{"element": "O", "count": 6, "mean_charge": -1.22, "in_the_perfect_crystal": -1.36}]}, "+3": {"guest": 1.46, "nearest_neighbours": [{"element": "O", "count": 6, "mean_charge": -1.28, "in_the_perfect_crystal": -1.36}]}, "+2": {"guest": 1.16, "nearest_neighbours": [{"element": "O", "count": 6, "mean_charge": -1.31, "in_the_perfect_crystal": -1.36}]}, "+1": {"guest": 0.93, "nearest_neighbours": [{"element": "O", "count": 5, "mean_charge": -1.35, "in_the_perfect_crystal": -1.36}]}, "0": {"guest": 0.62, "nearest_neighbours": [{"element": "O", "count": 5, "mean_charge": -1.35, "in_the_perfect_crystal": -1.36}]}, "−1": {"guest": 0.36, "nearest_neighbours": [{"element": "O", "count": 5, "mean_charge": -1.35, "in_the_perfect_crystal": -1.35}]}, "−2": {"guest": 0.03, "nearest_neighbours": [{"element": "O", "count": 4, "mean_charge": -1.34, "in_the_perfect_crystal": -1.36}]}}}, "second_code": {"method": "Our DFT code repeated the stable states in r²SCAN as single points on VASP's structures and spins, with its own PAW files and its own energies of the elements. It then searched each for a lower electronic state, with the spin free and the atoms held. The structures, the band edges, any change in a larger supercell and any hydrogen-like estimate are taken from the first calculation, so those aren't checked.", "levels_above_valence_band": {"(+5/+4)": {"VASP_eV": 0.7, "dft_eV": 0.76, "difference_as_percent_of_the_gap": 1.0}, "(+4/+3)": {"VASP_eV": 1.21, "dft_eV": 1.32, "difference_as_percent_of_the_gap": 1.9}, "(+3/+2)": {"VASP_eV": 2.2, "dft_eV": 2.31, "difference_as_percent_of_the_gap": 2.0}, "(+2/+1)": {"VASP_eV": 3.08, "dft_eV": 3.06, "difference_as_percent_of_the_gap": -0.2}, "(+1/0)": {"VASP_eV": 4.17, "dft_eV": 4.18, "difference_as_percent_of_the_gap": 0.2}, "(0/−1)": {"VASP_eV": 4.28, "dft_eV": 4.3, "difference_as_percent_of_the_gap": 0.2}, "(−1/−2)": {"VASP_eV": 5.04, "dft_eV": 5.1, "difference_as_percent_of_the_gap": 1.0}}, "formation_energy_from_the_elements_in_mid_gap": {"VASP_eV": 3.05, "dft_eV": 3.05, "difference_as_percent": 0.0}, "search_by_charge": {"+5": "It found no state more than 0.05 eV lower.", "+4": "It found no state more than 0.05 eV lower.", "+3": "It found no state more than 0.05 eV lower.", "+2": "It found no state more than 0.05 eV lower.", "+1": "It found no state more than 0.05 eV lower.", "0": "It found no state more than 0.05 eV lower.", "−1": "It found no state more than 0.05 eV lower.", "−2": "It found no state more than 0.05 eV lower."}}, "g0w0": {"method": "Our DFT code ran G₀W₀ from r²SCAN, without spin–orbit coupling, on the host's own cell, with a k-mesh of 3×3×3, and on the defect's closed shells, with the supercell's 96 sites and one k-point. A closed shell's quasiparticle gives the level with the atoms held, and our own code corrects that for the cell's size, taking its charge as a point. VASP's energy of the relaxation that follows is added where an electron leaves, and subtracted where one arrives. A level that takes several electrons at once is the mean of its steps. These levels weren't converged in the cell's size or checked against measurements, and a d or f level can depend strongly on the functional from which G₀W₀ starts.", "host's_gap_eV": 6.01, "levels": {"(+3/+2)": {"r²SCAN's_level_as_percent_of_HSE06's_gap": 39, "G₀W₀'s_level_above_its_valence_band_eV": 2.29, "as_percent_of_its_gap": 38, "steps": [{"from_charge": 2, "to_charge": 3, "G₀W₀'s_level_with_the_atoms_held_eV": 1.49, "r²SCAN's_relaxation_energy_eV": 0.8}]}, "(−1/−2)": {"r²SCAN's_level_as_percent_of_HSE06's_gap": 88, "G₀W₀'s_level_above_its_valence_band_eV": 5.05, "as_percent_of_its_gap": 84, "steps": [{"from_charge": -2, "to_charge": -1, "G₀W₀'s_level_with_the_atoms_held_eV": 3.8, "r²SCAN's_relaxation_energy_eV": 1.24}]}}}}, "HSE06": {"method": {"name": "HSE06 supercell at one k-point, with the atoms relaxed from where r²SCAN left them after a search in PBEsol, and also from where the other hybrid did, and from the structures that were supplied afterwards, and corrected for its size", "program": "Our DFT code, after the semilocal runs in VASP 6.6.1, with our own scripts for the search, the relaxations and the size correction", "known_error": "As it's run here, against 9 measured levels of interstitials (all in Si or Ge), this method was 0.13 eV off on average, or 12% of the gap (28% at worst), where guessing mid-gap is 26% off. Any that it didn't find in the gap (2) count as at its edge. That missed our pass mark, since it lacked over a fifth of the levels. It gave no value for 1 more. The tests of the method as it's run here weren't blind: the calculation, and our rules for which values count, were refined after results on those cases had been seen, though nothing was fitted to them."}, "values": {"host_band_gap_eV": 5.74, "stable_charges": [5, 4, 3, 2, 1, 0, -1, -2], "transition_levels": [{"charges": "+5/+4", "above_valence_band_eV": 0.15, "below_conduction_band_eV": 5.58}, {"charges": "+4/+3", "above_valence_band_eV": 1.16, "below_conduction_band_eV": 4.57}, {"charges": "+3/+2", "above_valence_band_eV": 2.04, "below_conduction_band_eV": 3.7}, {"charges": "+2/+1", "above_valence_band_eV": 3.21, "below_conduction_band_eV": 2.53}, {"charges": "+1/0", "above_valence_band_eV": 4.5, "below_conduction_band_eV": 1.24}, {"charges": "0/-1", "above_valence_band_eV": 4.68, "below_conduction_band_eV": 1.06}, {"charges": "-1/-2", "above_valence_band_eV": 5.28, "below_conduction_band_eV": 0.45}], "capture_of_a_carrier": {"charge_before": 1, "captures": "hole", "zero_phonon_line_eV": 3.21, "relaxation_energy_eV": 0.98, "mean_phonon_energy_meV": 62, "huang_rhys_factor": 15.8, "classical_barrier_to_nonradiative_capture_eV": 1.28, "emission_peak_if_radiative_eV": 2.23, "emission_width_at_300_K_eV": 0.63}}}, "DD-RSH-CAM": {"method": {"name": "DD-RSH-CAM supercell at one k-point, with the atoms relaxed from where r²SCAN left them after a search in PBEsol, and also from where the other hybrid did, and from the structures that were supplied afterwards, and corrected for its size", "program": "Our DFT code, after the semilocal runs in VASP 6.6.1, with our own scripts for the search, the relaxations and the size correction", "known_error": "As it's run here, against 9 measured levels of interstitials (all in Si or Ge), this method was 0.23 eV off on average, or 20% of the gap (54% at worst), and mostly too high, where guessing mid-gap is 26% off. Any that it didn't find in the gap (2) count as at its edge. That missed our pass mark, since it lacked over a fifth of the levels. It gave no value for 1 more. The tests of the method as it's run here weren't blind: the calculation, and our rules for which values count, were refined after results on those cases had been seen, though nothing was fitted to them."}, "values": {"host_band_gap_eV": 6.72, "stable_charges": null, "transition_levels": [{"charges": "+4/+3", "above_valence_band_eV": 0.6, "below_conduction_band_eV": 6.13}, {"charges": "+3/+2", "above_valence_band_eV": 3.24, "below_conduction_band_eV": 3.48}, {"charges": "+2/+1", "above_valence_band_eV": 4.7, "below_conduction_band_eV": 2.02}, {"charges": "+1/0", "above_valence_band_eV": 5.48, "below_conduction_band_eV": 1.24}, {"charges": "0/-1", "above_valence_band_eV": 5.66, "below_conduction_band_eV": 1.06}, {"charges": "-1/-2", "above_valence_band_eV": 5.84, "below_conduction_band_eV": 0.88}], "capture_of_a_carrier": {"charge_before": 3, "captures": "electron", "zero_phonon_line_eV": 3.48, "relaxation_energy_eV": 1.25, "mean_phonon_energy_meV": 67, "huang_rhys_factor": null, "classical_barrier_to_nonradiative_capture_eV": 1.0, "emission_peak_if_radiative_eV": 2.23, "emission_width_at_300_K_eV": 0.74}}}}, "agreement": "The functionals r²SCAN and HSE06 agree that this defect can turn positive (a donor level) or negative (an acceptor level), and that it is stable at a charge of +5, +4, +3, +2, +1, 0, −1 and −2. A level counts here however deep it is, and needn't dope the crystal. The defect has no settled list of charges in DD-RSH-CAM. Of the levels that can be compared, (+2/+1) differs most: r²SCAN, HSE06 and DD-RSH-CAM put it 54%, 56% and 70% of the way up their gaps, and differ by 16% of the gap. These results aren't independent: they share the structures that were supplied, the hybrids otherwise start from r²SCAN's structures and spins, or from each other's, and try no other charge, and r²SCAN takes HSE06's band edges. At a charge of +4 their spins differ, with a net moment of 2 μB in r²SCAN, 2 μB in HSE06 and 4 μB in DD-RSH-CAM. At a charge of +3 their spins differ, with a net moment of 1 μB in r²SCAN, 1 μB in HSE06 and 5 μB in DD-RSH-CAM. At a charge of +2 their spins differ, with a net moment of 0 μB in r²SCAN, 4 μB in HSE06 and 4 μB in DD-RSH-CAM. At a charge of −2 their spins differ, with a net moment of 0 μB in r²SCAN, 2 μB in HSE06 and 2 μB in DD-RSH-CAM.", "formation_energy_from_the_elements_in_mid_gap": {"about": "The guest comes from its element at 0 K, and any atom that it replaces returns to its own, so no compound limits their chemical potentials. The Fermi level is in the middle of HSE06's gap, and each method has its own lowest charge there. The elements have r²SCAN's structures and magnetic orders in each method, but for weak moments and moves worth under 0.05 eV, and any change that r²SCAN found in a larger supercell is added in each. Unless it's noted otherwise, the r²SCAN and rev-vdW-DF2 values are VASP's, shifted by our DFT code's difference from it on single points in r²SCAN. The HSE06 value comes from the same code and supercells as its levels, with no dispersion forces. The rev-vdW-DF2 value comes from single points in VASP on r²SCAN's structures and spins, at each charge within 0.5 eV of the lowest in r²SCAN. HSE06's and rev-vdW-DF2's formation energies haven't been checked against measurements. HSE06's value rests on elemental Fe, and a hybrid is poorly suited to a magnetic metal.", "r²SCAN": {"program": "VASP, shifted towards our DFT code", "charge": 2, "energy_eV": 3.05}, "HSE06": {"program": "our DFT code", "charge": 2, "energy_eV": 2.48, "by_charge_with_fermi_level_at_valence_band_top_eV": {"+5": -6.61, "+4": -6.46, "+3": -5.29, "+2": -3.25, "+1": -0.04, "0": 4.45, "−1": 9.13, "−2": 14.41}}, "rev-vdW-DF2": {"program": "VASP, shifted towards our DFT code", "charge": 2, "energy_eV": 3.21}, "agreement": {"on_the_sign": "they agree", "spread_eV": 0.73, "spread_as_percent_of_the_mean_size": 25}}, "explaining_quantities": {"about": "These are for the first supercell, and the charges that came out stable, except those whose energy is only an estimate. Each functional relaxes from the last one's structure, and stops once it's predicted to gain under 8 meV more (16 in r²SCAN, after its first step), so distances may be a few hundredths of an Å off its own minimum, or still the last one's. One k-point can split bonds that should be equal, by as much as 6% for a soft centre in a narrow gap, and so a splitting of that size doesn't show a real distortion. A guest's move off its site may be false too. Orbitals are Kohn–Sham ones at the supercell's one k-point, which misses the band edges, and count from that functional's own valence-band top with no correction for the cell's charge, so they aren't transition levels. The nearest atoms needn't all be bonded.", "host_band_edges_on_r²SCAN's_structure_with_the_mean_potentials_aligned": {"r²SCAN": {"valence_band_top_eV": 0.0, "conduction_band_bottom_eV": 4.57}, "HSE06": {"valence_band_top_eV": -0.73, "conduction_band_bottom_eV": 4.98}}, "host_static_permittivity_in_r²SCAN_principal_values": [20.5, 24.6, 25.8], "r²SCAN": {"moments_and_shares": "within VASP's atomic spheres", "by_charge": {"+5": {"nearest_atoms_Å": {"O": [1.81, 1.82, 1.85, 1.85, 1.86, 1.86]}, "largest_move_of_a_host_atom_Å": 0.89, "the_cell's_moment_μB": 3, "moment_on_the_guest_μB": 2.34, "highest_filled_orbital": {"eV": -0.1, "percent_on_the_guest": 0}, "lowest_empty_orbital": {"eV": 0.7, "percent_on_the_guest": 72}}, "+4": {"nearest_atoms_Å": {"O": [1.82, 1.83, 1.85, 1.87, 1.9, 1.97]}, "largest_move_of_a_host_atom_Å": 0.82, "the_cell's_moment_μB": 2, "moment_on_the_guest_μB": 1.75, "highest_filled_orbital": {"eV": 0.26, "percent_on_the_guest": 67}, "lowest_empty_orbital": {"eV": 1.28, "percent_on_the_guest": 79}}, "+3": {"nearest_atoms_Å": {"O": [1.84, 1.9, 1.9, 1.91, 1.98, 1.99]}, "largest_move_of_a_host_atom_Å": 0.66, "the_cell's_moment_μB": 1, "moment_on_the_guest_μB": 0.95, "highest_filled_orbital": {"eV": 0.68, "percent_on_the_guest": 77}, "lowest_empty_orbital": {"eV": 2.17, "percent_on_the_guest": 85}}, "+2": {"is_settled": false, "nearest_atoms_Å": {"O": [1.91, 1.93, 1.96, 1.98, 1.99, 2.04]}, "largest_move_of_a_host_atom_Å": 0.63, "the_cell's_moment_μB": 0, "highest_filled_orbital": {"eV": 1.59, "percent_on_the_guest": 83}, "lowest_empty_orbital": {"eV": 3.8, "percent_on_the_guest": 72}}, "+1": {"nearest_atoms_Å": {"O": [1.91, 1.98, 2.07, 2.08, 2.16]}, "largest_move_of_a_host_atom_Å": 0.24, "the_cell's_moment_μB": 3, "moment_on_the_guest_μB": 2.78, "highest_filled_orbital": {"eV": 2.17, "percent_on_the_guest": 75}, "lowest_empty_orbital": {"eV": 3.92, "percent_on_the_guest": 68}}, "0": {"is_settled": false, "nearest_atoms_Å": {"O": [1.89, 2.0, 2.06, 2.09, 2.13]}, "largest_move_of_a_host_atom_Å": 0.3, "the_cell's_moment_μB": 2, "moment_on_the_guest_μB": 2.37, "highest_filled_orbital": {"eV": 2.75, "percent_on_the_guest": 44}, "lowest_empty_orbital": {"eV": 3.96, "percent_on_the_guest": 63}}, "-1": {"nearest_atoms_Å": {"O": [1.93, 2.0, 2.1, 2.13, 2.15]}, "largest_move_of_a_host_atom_Å": 0.36, "the_cell's_moment_μB": 1, "moment_on_the_guest_μB": 1.58, "highest_filled_orbital": {"eV": 3.02, "percent_on_the_guest": 71}, "lowest_empty_orbital": {"eV": 4.59, "percent_on_the_guest": 3}}, "-2": {"nearest_atoms_Å": {"O": [1.89, 1.98, 2.0, 2.09]}, "largest_move_of_a_host_atom_Å": 0.47, "the_cell's_moment_μB": 0, "highest_filled_orbital": {"eV": 3.04, "percent_on_the_guest": 64}, "lowest_empty_orbital": {"eV": 4.6, "percent_on_the_guest": 2}}}}, "HSE06": {"moments_and_shares": "Hirshfeld's and Voronoi's, in our DFT code", "by_charge": {"+5": {"nearest_atoms_Å": {"O": [1.79, 1.8, 1.82, 1.83, 1.84, 1.84]}, "largest_move_of_a_host_atom_Å": 0.91, "the_cell's_moment_μB": 3, "moment_on_the_guest_μB": 2.57, "highest_filled_orbital": {"eV": -0.1, "percent_on_the_guest": 0}, "lowest_empty_orbital": {"eV": 2.19, "percent_on_the_guest": 68}}, "+4": {"nearest_atoms_Å": {"O": [1.81, 1.81, 1.86, 1.87, 1.89, 1.92]}, "largest_move_of_a_host_atom_Å": 0.88, "the_cell's_moment_μB": 2, "moment_on_the_guest_μB": 1.84, "highest_filled_orbital": {"eV": -0.11, "percent_on_the_guest": 0}, "lowest_empty_orbital": {"eV": 3.13, "percent_on_the_guest": 73}}, "+3": {"nearest_atoms_Å": {"O": [1.83, 1.89, 1.9, 1.9, 1.96, 1.96]}, "largest_move_of_a_host_atom_Å": 0.69, "the_cell's_moment_μB": 1, "moment_on_the_guest_μB": 0.95, "highest_filled_orbital": {"eV": 0.14, "percent_on_the_guest": 48}, "lowest_empty_orbital": {"eV": 4.14, "percent_on_the_guest": 75}}, "+2": {"nearest_atoms_Å": {"O": [1.87, 1.95, 2.06, 2.06, 2.13, 2.33]}, "largest_move_of_a_host_atom_Å": 0.32, "the_cell's_moment_μB": 4, "moment_on_the_guest_μB": 3.43, "highest_filled_orbital": {"eV": 1.07, "percent_on_the_guest": 71}, "lowest_empty_orbital": {"eV": 4.48, "percent_on_the_guest": 55}}, "+1": {"nearest_atoms_Å": {"O": [1.92, 2.0, 2.08, 2.09, 2.17]}, "largest_move_of_a_host_atom_Å": 0.25, "the_cell's_moment_μB": 3, "moment_on_the_guest_μB": 2.76, "highest_filled_orbital": {"eV": 2.26, "percent_on_the_guest": 68}, "lowest_empty_orbital": {"eV": 5.6, "percent_on_the_guest": 20}}, "0": {"nearest_atoms_Å": {"O": [1.9, 2.01, 2.08, 2.09, 2.13]}, "largest_move_of_a_host_atom_Å": 0.31, "the_cell's_moment_μB": 2, "moment_on_the_guest_μB": 2.44, "highest_filled_orbital": {"eV": 3.39, "percent_on_the_guest": 32}, "lowest_empty_orbital": {"eV": 5.53, "percent_on_the_guest": 20}}, "-1": {"nearest_atoms_Å": {"O": [1.95, 2.01, 2.09, 2.13, 2.13]}, "largest_move_of_a_host_atom_Å": 0.37, "the_cell's_moment_μB": 1, "moment_on_the_guest_μB": 1.85, "highest_filled_orbital": {"eV": 3.51, "percent_on_the_guest": 53}, "lowest_empty_orbital": {"eV": 5.75, "percent_on_the_guest": 7}}, "-2": {"nearest_atoms_Å": {"O": [2.08, 2.11, 2.13, 2.14, 2.22], "Zr": [2.42, 2.56], "Hf": [2.51]}, "largest_move_of_a_host_atom_Å": 0.66, "the_cell's_moment_μB": 2, "moment_on_the_guest_μB": 2.28, "highest_filled_orbital": {"eV": 4.21, "percent_on_the_guest": 24}, "lowest_empty_orbital": {"eV": 5.76, "percent_on_the_guest": 2}}}}, "DD-RSH-CAM": {"moments_and_shares": "Hirshfeld's and Voronoi's, in our DFT code", "by_charge": {"+6": {"is_settled": false, "nearest_atoms_Å": {"O": [1.8, 1.81, 1.83, 1.83, 1.84, 1.87]}, "largest_move_of_a_host_atom_Å": 0.76, "the_cell's_moment_μB": 2, "moment_on_the_guest_μB": 3.41, "highest_filled_orbital": {"eV": -0.14, "percent_on_the_guest": 0}, "lowest_empty_orbital": {"eV": 2.5, "percent_on_the_guest": 23}}, "+4": {"is_settled": false, "nearest_atoms_Å": {"O": [1.82, 1.84, 1.89, 1.9, 1.92, 2.02]}, "largest_move_of_a_host_atom_Å": 0.91, "the_cell's_moment_μB": 4, "moment_on_the_guest_μB": 3.83, "highest_filled_orbital": {"eV": -0.08, "percent_on_the_guest": 1}, "lowest_empty_orbital": {"eV": 2.55, "percent_on_the_guest": 26}}, "+3": {"is_settled": false, "nearest_atoms_Å": {"O": [1.91, 1.96, 1.96, 1.97, 1.98, 2.0]}, "largest_move_of_a_host_atom_Å": 0.74, "the_cell's_moment_μB": 5, "moment_on_the_guest_μB": 4.23, "highest_filled_orbital": {"eV": -0.04, "percent_on_the_guest": 6}, "lowest_empty_orbital": {"eV": 5.51, "percent_on_the_guest": 53}}, "+2": {"is_settled": false, "nearest_atoms_Å": {"O": [1.96, 2.01, 2.02, 2.02, 2.1, 2.13]}, "largest_move_of_a_host_atom_Å": 0.5, "the_cell's_moment_μB": 4, "moment_on_the_guest_μB": 3.6, "highest_filled_orbital": {"eV": 1.36, "percent_on_the_guest": 69}, "lowest_empty_orbital": {"eV": 6.39, "percent_on_the_guest": 28}}, "+1": {"is_settled": false, "nearest_atoms_Å": {"O": [1.95, 2.02, 2.07, 2.1, 2.24, 2.32]}, "largest_move_of_a_host_atom_Å": 0.22, "the_cell's_moment_μB": 3, "moment_on_the_guest_μB": 3.0, "highest_filled_orbital": {"eV": 2.93, "percent_on_the_guest": 63}, "lowest_empty_orbital": {"eV": 6.72, "percent_on_the_guest": 2}}, "0": {"is_settled": false, "nearest_atoms_Å": {"O": [1.93, 2.03, 2.06, 2.08, 2.12]}, "largest_move_of_a_host_atom_Å": 0.31, "the_cell's_moment_μB": 2, "moment_on_the_guest_μB": 2.88, "highest_filled_orbital": {"eV": 3.91, "percent_on_the_guest": 24}, "lowest_empty_orbital": {"eV": 6.52, "percent_on_the_guest": 9}}, "-1": {"is_settled": false, "nearest_atoms_Å": {"O": [1.98, 2.03, 2.12, 2.12, 2.12]}, "largest_move_of_a_host_atom_Å": 0.34, "the_cell's_moment_μB": 1, "moment_on_the_guest_μB": 2.77, "highest_filled_orbital": {"eV": 4.68, "percent_on_the_guest": 20}, "lowest_empty_orbital": {"eV": 6.62, "percent_on_the_guest": 9}}, "-2": {"is_settled": false, "nearest_atoms_Å": {"O": [2.08, 2.1, 2.12, 2.13, 2.24], "Zr": [2.47, 2.58], "Hf": [2.54]}, "largest_move_of_a_host_atom_Å": 0.61, "the_cell's_moment_μB": 2, "moment_on_the_guest_μB": 2.93, "highest_filled_orbital": {"eV": 4.62, "percent_on_the_guest": 24}, "lowest_empty_orbital": {"eV": 6.75, "percent_on_the_guest": 2}}}}}, "structure": {"host": {"relaxed_in": "r²SCAN", "relaxed_by": "our DFT code", "cell": {"a": 5.051, "b": 5.078, "c": 5.266, "beta": 90.03}, "sites": [["Hf", "2a", 0.2324, 0, 0.032], ["Zr", "2a", 0.234, 0.501, 0.4687], ["O", "2a", 0.0368, 0.2497, 0.7328], ["O", "2a", 0.0386, 0.7501, 0.7708], ["O", "2a", 0.428, 0.1385, 0.3663], ["O", "2a", 0.4337, 0.6431, 0.1328]], "starting_structure": "an ordered model of a disordered alloy, made by putting other elements into a structure from the Materials Project or the Crystallography Open Database and relaxing it with the learned potential PET-OMat"}, "defect_in_r²SCAN": {"supercell_vectors_Å": [[-0.005, 0.0, 10.532], [10.099, 0.0, 5.265], [-0.002, 10.155, 5.266]], "the_16_nearest_atoms_from_the_guest_by_charge_Å": {"+5": [["O", 1.15, 1.38, 0.21], ["O", 1.11, -0.91, 1.12], ["O", -1.29, -1.33, -0.07], ["O", -1.22, 0.77, 1.16], ["O", -0.88, 0.93, -1.34], ["O", 1.01, -0.85, -1.31], ["Zr", 0.12, 0.05, 2.73], ["Hf", -2.73, 0.2, -0.66], ["Hf", 2.77, 0.16, -0.66], ["Hf", -0.07, -2.75, -0.96], ["Hf", 0.22, 2.84, -1.03], ["O", 1.53, 1.45, -2.25], ["Zr", 0.15, 0.15, -3.24], ["O", -0.88, -1.7, -2.64], ["O", -0.94, -1.74, 2.75], ["O", 3.49, 0.91, 1.11]], "+4": [["O", -1.26, -1.31, 0.0], ["O", 1.11, 1.4, 0.4], ["O", -0.87, 0.99, -1.3], ["O", 1.09, -0.83, -1.28], ["O", 1.22, -0.91, 1.12], ["O", -1.33, 0.81, 1.21], ["Zr", 0.21, 0.21, 2.6], ["Hf", -2.7, 0.28, -0.53], ["Hf", 2.77, 0.2, -0.48], ["Hf", 0.02, -2.72, -0.86], ["Hf", 0.26, 2.87, -0.91], ["O", 1.56, 1.49, -2.12], ["Zr", 0.2, 0.16, -3.15], ["O", -0.8, -1.72, -2.57], ["O", -0.83, -1.59, 2.81], ["O", -1.4, 3.52, 0.05]], "+3": [["O", 0.85, 1.0, 1.29], ["O", 1.3, -1.39, -0.02], ["O", -1.25, -0.94, -1.09], ["O", -1.15, 1.44, -0.49], ["O", 1.33, 0.82, -1.22], ["O", -1.2, -0.83, 1.35], ["Zr", -0.25, 0.25, -2.54], ["Hf", 2.66, 0.29, 0.47], ["Hf", -0.14, -2.58, 0.86], ["Hf", -2.74, 0.26, 0.43], ["Hf", -0.28, 2.88, 0.84], ["O", -1.59, 1.52, 2.06], ["Zr", -0.23, 0.21, 3.12], ["O", 0.76, -1.67, 2.57], ["O", 0.78, -1.58, -2.82], ["O", 1.4, 3.53, -0.09]], "+2, not settled": [["O", 0.87, 1.05, 1.34], ["O", -1.28, -0.96, -1.07], ["O", -1.2, 1.47, -0.49], ["O", 1.36, -1.45, -0.03], ["O", 1.33, 0.84, -1.21], ["O", -1.23, -0.85, 1.39], ["Zr", -0.27, 0.23, -2.47], ["Hf", 2.6, 0.26, 0.49], ["Hf", -0.14, -2.53, 0.84], ["Hf", -2.71, 0.25, 0.42], ["Hf", -0.28, 2.84, 0.84], ["O", -1.6, 1.52, 2.06], ["Zr", -0.23, 0.21, 3.11], ["O", 0.76, -1.67, 2.58], ["O", 0.77, -1.59, -2.8], ["O", 1.4, 3.53, -0.08]], "+1": [["O", 0.87, 1.09, 1.29], ["O", -1.36, -1.05, -0.99], ["O", 1.35, -1.56, -0.18], ["O", -1.28, 1.49, -0.7], ["O", 1.4, 0.89, -1.38], ["Zr", -0.32, 0.21, -2.49], ["O", -1.67, -1.06, 1.64], ["Hf", -0.32, -2.46, 0.71], ["Hf", 2.58, 0.26, 0.33], ["Hf", -2.74, 0.2, 0.31], ["O", -1.62, 1.49, 1.88], ["Hf", -0.33, 2.85, 0.69], ["O", 0.66, -1.63, 2.43], ["Zr", -0.3, 0.22, 3.0], ["O", 0.68, -1.62, -2.88], ["O", 1.35, 3.52, -0.23]], "0, not settled": [["O", -0.83, 1.1, -1.3], ["O", 1.41, -1.1, 0.9], ["O", -1.28, -1.6, 0.16], ["O", 1.31, 1.46, 0.73], ["O", -1.36, 0.86, 1.4], ["Zr", 0.4, 0.16, 2.46], ["Hf", -2.53, 0.2, -0.34], ["Hf", 0.46, -2.41, -0.75], ["Hf", 2.72, 0.14, -0.36], ["Zr", 0.39, 0.12, -2.88], ["Hf", 0.4, 2.81, -0.69], ["O", 1.97, -1.2, -1.81], ["O", 1.73, 1.46, -1.87], ["O", -0.56, -1.72, -2.47], ["O", -0.58, -1.68, 2.86], ["O", -1.27, 3.48, 0.23]], "-1": [["O", -0.8, 1.09, 1.38], ["O", 1.38, -1.12, -0.92], ["O", -1.29, 0.87, -1.41], ["O", 1.36, 1.45, -0.75], ["O", -1.33, -1.68, -0.19], ["Hf", 0.41, 0.13, -2.42], ["Zr", -2.43, 0.13, 0.4], ["Zr", 0.43, -2.39, 0.77], ["Zr", 2.69, 0.12, 0.39], ["Zr", 0.38, 2.73, 0.72], ["Hf", 0.39, 0.08, 2.88], ["O", 1.94, -1.21, 1.91], ["O", 1.75, 1.44, 1.95], ["O", -0.63, -1.71, 2.51], ["O", -0.62, -1.67, -2.83], ["O", -1.31, 3.41, -0.21]], "-2": [["O", -0.97, 0.91, 1.35], ["O", 1.31, 1.23, -0.83], ["O", 1.17, -1.32, -0.94], ["O", -1.38, 0.59, -1.46], ["Zr", -2.41, -0.3, 0.31], ["Hf", 0.26, -0.14, -2.49], ["Zr", 0.27, 2.47, 0.65], ["Zr", 2.57, -0.13, 0.35], ["Zr", 0.2, -2.57, 0.65], ["Hf", 0.27, -0.17, 2.74], ["O", 1.68, 1.22, 1.92], ["O", -1.7, -2.31, -0.2], ["O", 1.79, -1.47, 1.83], ["O", -0.79, -1.97, 2.44], ["O", -1.43, 3.16, -0.3], ["O", -0.77, -1.94, -2.86]]}}}, "notes": {"on all the methods": ["Charges from +6 to −2 were calculated, in a supercell of 96 atoms whose images lie 10.5 Å apart. There, at one mean-value k-point, away from Γ, VASP relaxed 212 defect structures with PBEsol, and then, with r²SCAN, the best at each charge that the defect held. A relaxation stops, often at its first step in the second functional, once it is predicted to gain under 4 meV more in the first or 8 meV in the second (16 after its first step), and that gain is counted. One that runs out of steps may have up to 50 meV left. The size correction (after Kumagai and Oba) uses a static permittivity of 20 to 26 by axis. Of the structures in PBEsol, 96 began from random places, at charges of +5, +4, +3, +2, +1, 0, −1 and −2, and two of these came to no usable end. Where PBEsol left other forms near the best there, the lowest few were relaxed in r²SCAN too. Last, 14 in PBEsol began from the best structure of a nearby charge. That stage found no clearly lower state that is counted. After all that, one more structure was supplied, since other runs of ours suggested a lower state or a further stable charge. At +5 there was one that we had relaxed from HSE06's structure in a first pass. That one was relaxed in r²SCAN in the first supercell. That lowered r²SCAN's own state by 0.16 eV at +5. No such find was supplied at other charges.", "With r²SCAN, VASP also ran the states that are stable or nearly so in a larger supercell, of 192 atoms whose images lie 14.3 Å apart, but not every run there finished and came to rest. So they all keep the first cell's energies.", "But for what was supplied, only its likeliest places and some random ones were calculated, so a lower one may have been missed.", "A guest that takes a host atom's site, and leaves that atom between the others, can count as this defect too, but the search often misses such forms. The values aren't compared with those of the two as separate defects, which may cost less.", "Only the nearest neighbours are listed, so longer bonds may be left out.", "Every value leaves out spin–orbit coupling, which in r²SCAN narrows the host's gap by 0.03 eV (1%).", "The host was relaxed with its symmetry kept. On a coarser k-mesh that both codes took, VASP's gap with the supercell's PAW files differs from our DFT code's in HSE06 by −0.027 eV (−0.5%), and in DD-RSH-CAM by −0.045 eV (−0.7%). The conduction-band bottom is set by our DFT code's gap, so depths below it from VASP's cells would change by as much against VASP's own.", "DD-RSH-CAM's share of exact exchange comes from the electronic permittivity in r²SCAN, and wasn't made self-consistent. Fitted to the screening in the random-phase approximation on r²SCAN's bands, its inverse range is 1.51 Å⁻¹.", "The search can still miss a lower structure. In 91 settled defects of a random sample, twelve further random starting structures at each charge that they held lowered the least energy at some Fermi level by over 0.1 eV in 11, in r²SCAN's first supercell. The median of those falls was 0.4 eV (17% of the gap), and the largest 1.9 eV. Counting unstable charges too, 27 of 424 states fell by over 0.1 eV. This record's values include no such further random structures.", "To scale any error here, 0.1 eV is 1.8% of this crystal's gap in HSE06. The tests and other runs of ours that the methods' notes cite mostly used earlier builds of the programs."], "on r²SCAN": ["Aligned by the mean electrostatic potential, HSE06's valence-band top lies 0.73 eV below r²SCAN's, and its conduction-band bottom 0.41 eV above r²SCAN's, whose gap is 4.57 eV with the supercell's settings. Unless it is said below, a deep level stays put while those edges move, so its depth changes by that edge's shift.", "At a charge of +2, it has 6 O at 1.91 to 2.04 Å. At a charge of +1, with three unpaired electrons and 85% of the atoms' spin on one Fe, it has 5 O at 1.91 to 2.16 Å. At a charge of +3, with one unpaired electron and 87% of the atoms' spin on one Fe, it has 6 O at 1.84 to 1.99 Å. At a charge of +4, with two unpaired electrons and 86% of the atoms' spin on one Fe, it has 6 O at 1.82 to 1.97 Å, and one O atom has moved 0.8 Å towards it. At a charge of 0, with two unpaired electrons and 77% of the atoms' spin on one Fe, it has 5 O at 1.89 to 2.13 Å.", "At a charge of +3 the defect can capture an electron from the conduction-band bottom, which frees 3.50 eV. The atoms then move, by 1.8 amu^½ Å in mass-weighted distance, and give 0.84 eV to phonons, so the emission peaks at 2.66 eV. Of that relaxation, 0.29 eV is the correction for the cell's size, mostly for the ions' polarisation beyond it. The motion and its forces are only those within the cell. By the forces that set off that motion, the phonons' mean energy is 70 meV, and so the Huang–Rhys factor is 12. That makes the band 0.57 eV wide at half its height in the cold, and 0.61 eV at 300 K. The two states' parabolas cross 2.1 eV up, which is the classical barrier to capture without light. Any error in HSE06's gap passes into these energies. Stiff modes rule the phonons' mean energy, so the Huang–Rhys factor is a lower bound. This isn't the light of a transition within Fe's own d or f shells, which wasn't calculated. The electron is taken from its band's edge, though by this method it first traps itself in this crystal, by 0.38 eV, which would lower the zero-phonon line by as much. In our tests of an earlier version of this method in GaN, emission peaks were 0.15 to 0.9 eV too low, or 4 to 26% of its gap.", "At a charge of +6 at least one starting structure didn't settle, or moved atoms too far out for this cell, and is left out. Where Fe has a partly filled d or f shell, its levels are less sure, since r²SCAN misplaces such a shell. The spin isn't settled, since with two unpaired electrons the charge of +2 lies only about 0.11 eV higher than with none; and with no unpaired electrons the charge of 0 lies only about 0.01 eV higher than with two. At a charge of +5 the correction for the cell's size is 2.0 eV. It takes the charge as a point, and hasn't been tested here at so high a charge, so what rests on that state is less sure than usual.", "These numbers aren't settled, and are only for information. With the Fermi level at the valence-band top, the formation energy came out at −6.02 eV at a charge of +6.", "With the Fermi level less than 1.62 eV above the valence-band top its energy is below zero, so it would form until it had pushed the Fermi level back.", "The size correction reaches 2.0 eV, so the energy at a charge of +5 is less sure. The level (+5/+4) lies inside r²SCAN's own valence band, and would leave the gap if it moved with that edge to HSE06's. By this method, the last hole at a charge of +5 is bound hardly more deeply, if at all, than one that traps itself in the perfect crystal, which gains 0.58 eV with its self-interaction avoided. So it may belong or pass to the host, and that charge may not be stable. The charge 0 is stable by only 0.06 eV, which is within this method's error, so it may not be stable at all. Its structure at a charge of +5, −1 and −2 isn't described here, and may differ by bonds that are broken or made. HSE06 often makes so wide a gap too narrow, by a few tenths of an eV or, in the widest, by over 2 eV, so levels may lie further from one edge or both than is given, and one just inside the true gap may be missed. The edges' error also passes into the formation energies of charged states, and of those with a shallow or localised carrier.", "The chemical potentials rest on energies at 0 K in r²SCAN, by our DFT code, of the elements, the host and any competing phases, each relaxed within its symmetry and searched for lower magnetic states in small cells. Those phases were picked from lists of known and predicted crystals by earlier calculations and learned potentials' estimates, so one may have been missed. Unmeasured cells that seem to be only the host with a little of the guest weren't counted."], "on HSE06": ["Our DFT code then relaxed the perfect cell and 21 of the defect's structures in HSE06, on the same lattice. The perfect cell's atoms moved by up to 0.02 Å, which gained 0.13 eV, and the defect's structures were given the same moves beforehand. The valence-band top and the gap of 5.74 eV are HSE06's by our DFT code for the crystal's own cell, whose atoms were relaxed likewise, but on a k-mesh and with its symmetry kept. That widened the gap by 0.03 eV.", "At each structure's end our DFT code searched for a lower electronic state, with the net spin free. The atoms were held in that search, so it can miss a state that is lower only once they have moved. At a charge of +4 the state that counts is that search's, with two unpaired electrons, and lies 0.34 eV below the state with four unpaired electrons from which the search began, which is part of its gain on relaxing.", "At a charge of +5 the defect was also relaxed from the structure and spin that it has in DD-RSH-CAM, which gave the state that counts, whose gain on relaxing is from there. At a charge of +4 the defect was also relaxed from the structure and spin that it has in DD-RSH-CAM, which gave the state that counts, whose gain on relaxing is from there. At a charge of +3 the defect was also relaxed from the structure and spin that it has in DD-RSH-CAM, which gave no clearly lower state that it holds tightly. At a charge of +2 the defect was also relaxed from the structure and spin that it has in DD-RSH-CAM, which gave no clearly lower state that it holds tightly. At a charge of −2 the defect was also relaxed from the structure and spin that it has in DD-RSH-CAM, which gave the state that counts, whose gain on relaxing is from there. Last, this hybrid relaxed the defect straight from each supplied structure. At +5 that gave no clearly lower state that is counted.", "As the Fermi level rises through the gap, the defect's charge goes from +5 to +4, then +3, then +2, then +1, then 0, then −1, then −2. (+5/+4) lies 0.15 eV above the valence-band top and 5.58 eV below the conduction-band bottom. (+4/+3) lies 1.16 eV above the valence-band top and 4.57 eV below the conduction-band bottom. (+3/+2) lies 2.04 eV above the valence-band top and 3.70 eV below the conduction-band bottom. (+2/+1) lies 3.21 eV above the valence-band top and 2.53 eV below the conduction-band bottom. (+1/0) lies 4.50 eV above the valence-band top and 1.24 eV below the conduction-band bottom. (0/−1) lies 4.68 eV above the valence-band top and 1.06 eV below the conduction-band bottom. (−1/−2) lies 5.28 eV above the valence-band top and 0.45 eV below the conduction-band bottom.", "Counting from the valence-band top, the study from r²SCAN's energies, in HSE06's gap of 5.71 eV on r²SCAN's structure, has (+5/+4) at 0.70 eV; (+4/+3) at 1.21 eV; (+3/+2) at 2.20 eV; (+2/+1) at 3.08 eV; (+1/0) at 4.17 eV; (0/−1) at 4.28 eV; (−1/−2) at 5.04 eV.", "At a charge of +2, with four unpaired electrons and 86% of the atoms' spin on one Fe, it has 5 O at 1.87 to 2.13 Å. At a charge of +3, with one unpaired electron and 89% of the atoms' spin on one Fe, it has 6 O at 1.83 to 1.96 Å. At a charge of +1, with three unpaired electrons and 87% of the atoms' spin on one Fe, it has 5 O at 1.92 to 2.17 Å. At a charge of +4, with two unpaired electrons and 88% of the atoms' spin on one Fe, it has 6 O at 1.81 to 1.92 Å, and one O atom has moved 0.9 Å towards it. At a charge of 0, with two unpaired electrons and 75% of the atoms' spin on one Fe, it has 5 O at 1.90 to 2.13 Å.", "The defect's own relaxation in HSE06 gained 0.18 eV at +6, 0.14 eV at +5, 0.44 eV at +4, 0.04 eV at +3, 0.07 eV at +2, 0.03 eV at +1, 0.02 eV at 0, 0.02 eV at −1 and 0.14 eV at −2.", "At a charge of +1 the defect can capture a hole from the valence-band top, which frees 3.21 eV. The atoms then move, by 3.1 amu^½ Å in mass-weighted distance, and give 0.98 eV to phonons, so the emission peaks at 2.23 eV. Of that relaxation, 0.34 eV is the correction for the cell's size, mostly for the ions' polarisation beyond it. The motion and its forces are only those within the cell. By the forces that set off that motion, the phonons' mean energy is 62 meV, and so the Huang–Rhys factor is 16. That makes the band 0.58 eV wide at half its height in the cold, and 0.63 eV at 300 K. The two states' parabolas cross 1.3 eV up, which is the classical barrier to capture without light. Any error in HSE06's gap passes into these energies. Stiff modes rule the phonons' mean energy, so the Huang–Rhys factor is a lower bound. This isn't the light of a transition within Fe's own d or f shells, which wasn't calculated. This hybrid's light, as it's calculated here, wasn't checked against measurement.", "At a charge of +6 at least one starting structure didn't settle, or moved atoms too far out for this cell, and is left out. Where Fe has a partly filled d or f shell, its levels are less sure, since its starting structures and spins come mostly from semilocal functionals, and a hybrid too can misplace such a shell. That near the valence-band top, and at so high a charge, (+5/+4) may not lie in the gap at all, given the error of the correction for the cell's size. At a charge of +5 the correction for the cell's size is 1.6 eV. It takes the charge as a point, and hasn't been tested here at so high a charge, so what rests on that state is less sure than usual.", "The charge 0 is stable by only 0.09 eV, which is within this method's error, so it may not be stable at all. In the study in r²SCAN, the last hole at a charge of +5 is bound hardly more deeply, if at all, than one that traps itself in the perfect crystal, which gains 0.58 eV with its self-interaction avoided. So it may belong or pass to the host, and that charge may not be stable. HSE06 often makes so wide a gap too narrow, by a few tenths of an eV or, in the widest, by over 2 eV, so levels may lie further from one edge or both than is given, and one just inside the true gap may be missed."], "on DD-RSH-CAM": ["Our DFT code then relaxed the perfect cell and 22 of the defect's structures in DD-RSH-CAM, on the same lattice. The perfect cell's atoms moved by up to 0.06 Å, which gained 0.25 eV, and the defect's structures were given the same moves beforehand. The valence-band top and the gap of 6.72 eV are DD-RSH-CAM's by our DFT code for the crystal's own cell, whose atoms were relaxed likewise, but on a k-mesh and with its symmetry kept. That widened the gap by 0.06 eV. DD-RSH-CAM's share of exact exchange falls from 100% at short range to 20% at long range, which is the inverse of the crystal's electronic permittivity, and is half way between at 0.3 Å. Where a band edge is made of d levels whose shell isn't full, DD-RSH-CAM's gap can be far too wide: by 1 to 3 eV in the monoxides from MnO to NiO (Liu et al., 2020, J. Phys.: Condens. Matter 32, 015502). In our tests it is 0.7 eV too wide in TiO₂, whose shell is empty, and in LiCoO₂, whose cobalt has no moment, it is 6.5 eV where HSE06 gives 4.2.", "A charge of +6 isn't counted, since its last carriers may belong to the host, and stay near the defect only in so small a cell. But it may be a real state of the defect.", "At each structure's end our DFT code searched for a lower electronic state, with the net spin free. The atoms were held in that search, so it can miss a state that is lower only once they have moved. At a charge of +4 the state that counts is that search's, with four unpaired electrons, and lies 0.54 eV below the state with two unpaired electrons from which the search began, which is part of its gain on relaxing. At a charge of +3 the state that counts is that search's, with five unpaired electrons, and lies 1.34 eV below the state with three unpaired electrons from which the search began, which is part of its gain on relaxing. At a charge of +2 the state that counts is that search's, with four unpaired electrons, and lies 1.33 eV below the state with no net spin from which the search began, which is part of its gain on relaxing. At a charge of −2 the state that counts is that search's, with two unpaired electrons, and lies 1.56 eV below the state with no net spin from which the search began, which is part of its gain on relaxing.", "At a charge of +5 the defect was also relaxed from the structure and spin that it has in HSE06, which gave no clearly lower state that it holds tightly. At a charge of +4 the defect was also relaxed from the structure and spin that it has in HSE06, which gave no clearly lower state that it holds tightly. At a charge of +3 the defect was also relaxed from the structure and spin that it has in HSE06, which gave no clearly lower state that it holds tightly. At a charge of +2 the defect was also relaxed from the structure and spin that it has in HSE06, which gave no clearly lower state that it holds tightly. At a charge of −2 the defect was also relaxed from the structure and spin that it has in HSE06, which gave no clearly lower state that it holds tightly. Last, this hybrid relaxed the defect straight from each supplied structure. At +5 that gave no clearly lower state that is counted.", "As the Fermi level rises through the gap, the defect's charge seems to go from +6 to +4, then +3, then +2, then +1, then 0, then −1, then −2. (+6/+4) isn't settled, and came out 0.51 eV above the valence-band top and 6.21 eV below the conduction-band bottom. It takes more than one electron at once (negative U), and there the charge +5 lies 0.26 eV higher. (+4/+3) lies 0.60 eV above the valence-band top and 6.13 eV below the conduction-band bottom. (+3/+2) lies 3.24 eV above the valence-band top and 3.48 eV below the conduction-band bottom. (+2/+1) lies 4.70 eV above the valence-band top and 2.02 eV below the conduction-band bottom. (+1/0) lies 5.48 eV above the valence-band top and 1.24 eV below the conduction-band bottom. (0/−1) lies 5.66 eV above the valence-band top and 1.06 eV below the conduction-band bottom. (−1/−2) lies 5.84 eV above the valence-band top and 0.88 eV below the conduction-band bottom.", "Counting from the valence-band top, the study from r²SCAN's energies, in HSE06's gap of 5.7 eV, has (+5/+4) at 0.70 eV; (+4/+3) at 1.21 eV; (+3/+2) at 2.20 eV; (+2/+1) at 3.08 eV; (+1/0) at 4.17 eV; (0/−1) at 4.28 eV; (−1/−2) at 5.04 eV. That puts (+5/+4) 5.00 eV, (+4/+3) 4.50 eV, (+3/+2) 3.50 eV, (+2/+1) 2.63 eV, (+1/0) 1.54 eV, (0/−1) 1.42 eV and (−1/−2) 0.66 eV below HSE06's conduction-band bottom.", "At a charge of +2, with four unpaired electrons and 88% of the atoms' spin on one Fe, it has 6 O at 1.96 to 2.13 Å. At a charge of +3, with five unpaired electrons and 85% of the atoms' spin on one Fe, it has 6 O at 1.91 to 2.00 Å, and 2 O atoms have moved 0.6 to 0.7 Å off their sites. At a charge of +1, with three unpaired electrons and 86% of the atoms' spin on one Fe, it has 6 O at 1.95 to 2.32 Å. At a charge of +4, with four unpaired electrons and 87% of the atoms' spin on one Fe, it has 6 O at 1.82 to 2.02 Å, and 3 O atoms have moved 0.7 to 0.9 Å off their sites. At a charge of 0, with two unpaired electrons and 72% of the atoms' spin on one Fe, it has 5 O at 1.93 to 2.12 Å.", "The defect's own relaxation in DD-RSH-CAM gained 0.39 eV at +6, 0.26 eV at +5, 0.77 eV at +4, 1.47 eV at +3, 1.41 eV at +2, 0.10 eV at +1, 0.05 eV at 0, 0.16 eV at −1 and 1.84 eV at −2.", "At a charge of +3 the defect can capture an electron from the conduction-band bottom, which frees 3.48 eV. The atoms then move, by 5.9 amu^½ Å in mass-weighted distance, and give 1.25 eV to phonons, so the emission peaks at 2.23 eV. Of that relaxation, 0.26 eV is the correction for the cell's size, mostly for the ions' polarisation beyond it. The motion and its forces are only those within the cell. By the forces that set off that motion, the phonons' mean energy is 67 meV. That makes the band 0.68 eV wide at half its height in the cold, and 0.74 eV at 300 K. The two states' parabolas cross 1.00 eV up, which is the classical barrier to capture without light. Any error in DD-RSH-CAM's gap passes into these energies. Stiff modes rule the phonons' mean energy, and far softer ones the atoms' motion, so that Huang–Rhys factor can't be trusted. This isn't the light of a transition within Fe's own d or f shells, which wasn't calculated. This hybrid's light, as it's calculated here, wasn't checked against measurement.", "At a charge of +6 at least one starting structure didn't settle, or moved atoms too far out for this cell, and is left out. Where Fe has a partly filled d or f shell, its levels are less sure, since its starting structures and spins come mostly from semilocal functionals, and a hybrid too can misplace such a shell. At a charge of +6 the correction for the cell's size is 2.5 eV. It takes the charge as a point, and hasn't been tested here at so high a charge, so what rests on that state is less sure than usual.", "The charges 0 and −1 are stable by 0.09 eV at most, which is within this method's error, so they may not all be stable.", "The search can miss holes that are trapped on separate anions, and the hybrid was given a further start for them only where its notes say so, on one choice of atoms. So a state with several holes may lie lower than any here, by some tenths of an eV or more, which would move or add levels on the valence band's side.", "No charge more positive than +6 was calculated, though it may reach one, so a level may be missing, and the formation energy too high."]}, "run_times": ["HSE06 single point, with a search for lower states, in our DFT code (96 atoms): 25 s on one H100.", "HSE06 relaxation, with a search for lower states, in our DFT code (96 atoms): 19 s on one H200.", "HSE06 band edges of the host in our DFT code (12 atoms): 17 s on 16 vCPUs (AMD EPYC).", "HSE06 relaxation of the host's own cell in our DFT code (12 atoms): 60 s on 8 vCPUs (Intel Xeon).", "HSE06 band edges of the host in our DFT code (12 atoms): 54 s on 8 vCPUs (Intel Xeon).", "HSE06 relaxation, with a search for lower states, in our DFT code, 21 runs (97 atoms): 1,262 to 9,881 s each on 8 vCPUs (AMD EPYC, Intel Xeon).", "DD-RSH-CAM single point, with a search for lower states, in our DFT code (96 atoms): 37 s on one H200.", "DD-RSH-CAM relaxation, with a search for lower states, in our DFT code (96 atoms): 30 s on one H200.", "DD-RSH-CAM band edges of the host in our DFT code (12 atoms): 31 s on 16 vCPUs (AMD EPYC).", "DD-RSH-CAM relaxation of the host's own cell in our DFT code (12 atoms): 119 s on 8 vCPUs (AMD EPYC).", "DD-RSH-CAM band edges of the host in our DFT code (12 atoms): 67 s on 8 vCPUs (AMD EPYC).", "DD-RSH-CAM relaxation, with a search for lower states, in our DFT code, 23 runs (96 to 97 atoms): 3,176 to 31,699 s each on 8 vCPUs (AMD EPYC, Intel Xeon).", "HSE06 single point, with a search for lower states, in our DFT code (97 atoms): 2,318 s on 8 vCPUs (Intel Xeon).", "DD-RSH-CAM single point, with a search for lower states, in our DFT code (97 atoms): 2,240 s on 8 vCPUs (AMD EPYC).", "HSE06 single point of a reference in our DFT code (1 atoms): 72 s on 8 vCPUs (AMD EPYC).", "r²SCAN single point, with a search for lower states, in our DFT code, 9 runs (96 to 97 atoms): 91 to 573 s each on 8 vCPUs (AMD EPYC, Intel Xeon).", "r²SCAN single point of a reference in our DFT code (1 atoms): 8 s on 8 vCPUs (AMD EPYC).", "G₀W₀ of the host in our DFT code (12 atoms): 27 s on 16 vCPUs (AMD EPYC).", "G₀W₀ of a doped supercell in our DFT code, 2 runs (97 atoms): 110 to 115 s each on 16 vCPUs (AMD EPYC)."]}